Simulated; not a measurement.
{"formula": "Zr5C3As2", "space_group": "R-3m", "property": "surface energy and work function", "of": {"face": "(0 1 -1 2)", "termination": "As, with Zr at 0.74 Å, Zr at 1.23 Å, C at 1.58 Å and ZrC at 2.39 Å beneath it as cut"}, "method": {"name": "r²SCAN on a slab", "program": "dft", "known_error": "In our r²SCAN tests, work functions were 0.2 eV too low on average and up to 0.7 (37 faces of 16 crystals), and five elements' mean surface energies within 21% of measurement; compounds' are untested."}, "notes": ["The surface stress is rough: in our test on one face of a metal, it went from 0.8 to 1.9 N/m with the mesh and the thickness.", "The cut isn't flat, but goes round some atoms.", "The slab is bare and stoichiometric. A learned potential (PET-OMat) chose its cut and starting positions, from which r²SCAN relaxed it. A reconstruction may have been missed, and no other thickness was tried."], "structure": {"cell": {"a": 3.46, "c": 45.658}, "sites": [["Zr", "3a", 0, 0, 0], ["Zr", "6c", 0, 0, 0.1944], ["Zr", "6c", 0, 0, 0.277], ["C", "3b", 0, 0, 0.5], ["C", "6c", 0, 0, 0.3636], ["As", "6c", 0, 0, 0.0979]], "relaxed_in": "r²SCAN", "starting_structure": "a calculated one, made by putting other elements into a structure from the Materials Project or the Crystallography Open Database and relaxing it with the learned potential PET-OMat", "slab": {"atoms": 40, "thickness_A": 11.9, "surface_cell": {"a": 3.46, "b": 15.35, "gamma": 90.0}}}, "values": {"surface_energy_J_per_m2": 1.5, "work_function_eV": 4.06, "tensile_surface_stress_averaged_over_directions_N_per_m": 1.1, "outer_atoms_move_out_from_slab_middle_A": {"As": 0.2}}, "ground_state": {"method": "r²SCAN", "program": "dft", "energy_above_hull_meV_per_atom": 16, "magnetic_order": "none"}, "notes_on_the_results": {"notes": ["The cut breaks 30.1 Zr–Zr (3.23 to 3.46 Å), 11.3 Zr–C (2.32 to 2.43 Å) and 7.5 Zr–As (2.74 to 2.76 Å) bonds per nm², for the two new faces together."]}, "run_times": {"this_property": ["The learned potential PET-OMat, first guess at the structure, which DFT may not use (10 atoms): 9 s on 4 vCPUs (Intel Xeon).", "The learned potential PET-OMat, screening and relaxations of candidate slabs, 3 runs (at most 112 atoms): from 40 s (1 face) to 3.6 min (13 faces) on 16 vCPUs, summing to 6.2 min.", "r²SCAN relaxation in a fixed cell, 2 runs (40 atoms, 33 k-points, cell with vacuum, 5 steps): 76 s to 2.1 min each on 16 vCPUs (Intel Xeon).", "r²SCAN single point (40 atoms, 64 k-points, cell with vacuum): 4 s on one H100 GPU.", "r²SCAN single point, 2 runs (10 atoms, 1,408 k-points): 80 s to 1.9 min each on 4 vCPUs (Intel Xeon 6975P-C).", "r²SCAN single point (40 atoms, 64 k-points, cell with vacuum): 2.7 min on 16 vCPUs (Intel Xeon).", "r²SCAN relaxation in a fixed cell, 2 runs (20 atoms, 77 k-points, cell with vacuum): 20 s (6 steps) and 36 s (8 steps) on 16 vCPUs (AMD EPYC).", "r²SCAN single point, 2 runs (20 atoms, 160 k-points, cell with vacuum): 54 to 56 s each on 16 vCPUs (Intel Xeon).", "r²SCAN single point (20 atoms, 800 k-points): 6.1 min on 4 vCPUs (Intel Xeon 6975P-C).", "Together these used 4.7 vCPU-hours and 4 s of an H100.", "These runs were for 4 cuts of its faces together."]}}